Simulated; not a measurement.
{"formula": "ScN", "space_group": "Fm-3m", "property": "vacancy", "of": {"defect": "N vacancy", "charge": 0}, "method": {"name": "r²SCAN supercell, relaxed in a fixed cell", "program": "dft", "known_error": "In 25 pure metals the vacancy's energy was 0.3 eV from the measured one on average and up to 1.1 eV off, and five vacancies other than O's in compounds with a gap were 0.2 to 1.1 eV too low; no alloy or metallic compound was checked, and of magnetic compounds only two oxides, whose O vacancies were 0.3 and 0.9 eV too high."}, "notes": ["It is in a supercell of 72 atoms that repeats every 10.1 Å.", "In the compound the chemical potential of N is at most its element's, and wherever it is lower, the vacancy costs less by as much.", "This functional tends to spread electrons that may really be localised, with a distortion and a deep level, and no starting structure was made to localise one.", "Only the neutral defect was calculated, though in a crystal with a gap a charged one may cost less."], "caution": "Some of these results are doubtful; see the notes after them.", "structure": {"cell": {"a": 4.498}, "sites": [["Sc", "4a", 0, 0, 0], ["N", "4b", 0.5, 0.5, 0.5]], "relaxed_in": "r²SCAN", "starting_structure": "a measured one from the Crystallography Open Database"}, "values": {"formation_energy_with_its_atom_put_in_its_element_eV": 3.27, "the_same_with_no_atom_moved_eV": 4.02, "element_as": "N₂ molecules", "change_of_net_moment_muB": null}, "ground_state": {"method": "r²SCAN", "program": "dft", "energy_above_hull_meV_per_atom": 0, "magnetic_order": "none"}, "notes_on_the_results": {"notes": ["Relaxing moves the nearest atoms: 6 Sc by 0.09 Å outwards on average.", "It has no moment in this cell, where both spins share an odd number of electrons equally, though a lone vacancy would have at least one unpaired. The crystal's gap in r²SCAN is 0.33 eV, and the vacancy leaves 3.0 electrons in the conduction band or near it. Electrons or holes crowd the band of so small a cell, and an estimate of that, 0.47 eV, has been taken off the energy. Even so, the vacancy's energy can lie 0.5 eV from a lone one's.", "A learned potential (PET-OMat) gave DFT its first guess, and found no other low minimum by pushing the atoms around this vacancy.", "The remaining notes are on the crystal's structure and ground state.", "In r²SCAN, a gap as narrow as this crystal's is often half the real one, or less."]}, "run_times": {"this_property": ["The learned potential PET-OMat, relaxations of a supercell with a vacancy (71 atoms, 1 defect position): 30 s on 16 vCPUs (AMD EPYC).", "r²SCAN relaxation in a fixed cell, 2 runs (16 k-points): 88 s (71 atoms, 5 steps) and 2.2 min (72 atoms, 4 steps) on 16 vCPUs (Intel Xeon).", "r²SCAN single point, 4 runs (71 atoms): from 10 s (16 k-points) to 49 s (16 k-points, spin-polarised) on 16 vCPUs, summing to 2.3 min.", "r²SCAN single point, 2 runs (2 atoms): 6 s (576 k-points) and 18 s (2,304 k-points) on 4 vCPUs (Intel Xeon).", "Together these used 1.8 vCPU-hours.", "Its runs, timed or not, include those on the perfect crystal, but not any shared ones behind its element's energy."]}}